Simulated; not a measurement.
{"material": "Ti₃SiC₂ on InAlP₂(001)", "family": "semiconductors under one contact", "design": {"semiconductor": "InAlP2", "face": "(001)", "contact": "Ti3SiC2"}, "name": "Ti₃SiC₂ on InAlP₂(001)", "semiconductor": "InAlP2", "semiconductor_face": "(001)", "contact": "Ti3SiC2", "contact_structure": "MAX phase", "contact_space_group": "P6_3/mmc", "spin": "none, so any magnetic order is left out", "terminating_element": null, "segregated_element": null, "method": "Periodic cells of alternating semiconductor and contact, each with two interfaces and its own orientation of the contact, which takes the strain. The learned potential PET-MAD chose each cell's endings and arrangement. Our DFT code then relaxed all but the semiconductor's middle in r²SCAN (PAW, 480 eV). A barrier joins r²SCAN's Fermi level to the bulk's HSE06 band edges through the electrostatic potential in that middle, with spin–orbit coupling in the valence edge. It and the interface energy are means of the cell's two interfaces. The interface energy is against the bulk semiconductor and the strained contact, whose strain energy is the learned potential's, at the chemical potentials given, which are in the middle of any range that is left free, and against the pure element for any added atoms. That with no reservoir has each cell at the potentials that favour it least, of those that the two crystals allow with the difference between the two mixed elements held as given. A relaxation has settled once its forces are under 0.12 eV/Å and the next step promises under 0.03 eV, or once they are under 0.35 eV/Å and two steps have gained under 0.03 eV.", "check_against_measurements": {"summary": "The calculated electron barriers were compared with 84 published values, for cleanly laid metals and a few silicides on 16 semiconductors, and their difference between two semiconductors under one contact was 0.42 eV off (root mean square), or 0.38 eV without two partly finished cases. Diamond, SiC, GaN and ZnO were then set aside, as their barriers had been 0.6 to 1.2 eV off in separate checks of changing the contact, and on the other eleven it was 0.30 eV off, against 0.58 eV for predicting none, with barriers that were 0.16 eV too low on average, and nearly 0.4 eV on ZnS, ZnTe and CdTe. The difference between two contacts on one III–V crystal was worse than predicting none, and so was that between two nitrides or other such compounds on Si or Ge. On Ge, counting a later comparison, six of the seven contacts that were calculated under 0.35 eV measure 0.49 to 0.60. The ordered alloys, InAs, GaSb, AlSb, AlP, BP, BAs, BeTe, CdSe, the polar faces of CdS, compound contacts on any of these but Si and Ge, hole barriers, interface energies and the effect of changing the face are unchecked.", "properties": {"electron barrier": {"bar": "missed, with an error in a change of 0.42 eV, against a bar of 0.40 and 1.50 for predicting no change, once two partly finished cases are counted", "least_change_taken_as_resolved": "0.45 eV"}}, "failed": {"a barrier's change between two contacts on one III–V crystal": "an error in a change of 0.22 eV, against a bar of 0.40 and 0.17 for predicting no change", "a barrier's change between two nitrides or other such compounds on Si or Ge": "an error in a change of 0.36 eV, against a bar of 0.40 and 0.26 for predicting no change"}}, "notes": ["every interface is clean and at 0 K; the search lets the outer 3 to 4 Å of each crystal mix, which for a reactive metal can take up most or all of the contact, as that may be only 11 Å thick", "the search is short and can miss the lowest arrangement, and the barriers have no image lowering or band bending", "the k-mesh is shifted to leave out the zone's centre, so states at a band's very edge aren't sampled; a negative barrier means that the Fermi level lies in the band, and its size is rough", "VASP supplied the band edges' small steps from the k-mesh to the true extrema, and the spin–orbit shift", "the two mixed elements' chemical potentials differ as the energies of formation of InP and AlP do, or as nearly as the contact allows", "InAlP₂ is an ordered crystal, which stands for the alloy with equal parts"], "caution": "Some of these results are doubtful; see the notes after them.", "electron_barrier_eV": 0.78, "hole_barrier_eV": 1.45, "hse06_band_gap_eV": 2.23, "interface_energy_J_per_m2": -0.86, "interface_energy_with_no_reservoir_J_per_m2": 1.26, "values_are": "means over the cells", "cells_without_a_result": 0, "barrier_standard_error_eV": 0.1, "barrier_standard_error_is": "from the 0.14 eV by which such a contact's cells usually scatter", "chemical_potentials_against_the_elements_eV": {"In": -0.36, "Al": -1.1, "P": -0.36, "Ti": -0.65, "Si": -1.95, "C": -0.97}, "cells": [{"contact_face": "(0001)", "contact_strains_percent": [2.9, -4.0], "area_angstrom2": 96.6, "formula": "C48Al24In24P56Si12Ti73", "electron_barrier_eV": 0.73, "hole_barrier_eV": 1.5, "interface_energy_J_per_m2": -0.8, "rough_electron_barriers_at_the_semiconductors_upper_and_lower_faces_from_the_field_in_its_middle_eV": [0.67, 0.78], "k_mesh": [4, 4, 1], "largest_force_eV_per_angstrom": 0.108, "relaxation_settled": true, "thickest_mixed_layer_angstrom": 0.7, "contact_atoms": 133, "contact_atoms_over_3.6_angstrom_from_the_semiconductors": 85, "structure_from_the_learned_potential": {"lattice_angstrom": [[4.012, 8.024, 0.0], [-8.024, 8.024, 0.0], [-0.203, -3.111, 40.359]], "species": ["Ti", "Ti", "Ti", "Ti", "Ti", "Ti", "Ti", "Ti", "Ti", "Ti", "Ti", "Ti", "C", "C", "C", "C", "C", "C", "C", "C", "C", "C", "C", "C", "Ti", "Ti", "Ti", "Ti", "Ti", "Ti", "Ti", "Ti", "Ti", "Ti", "Ti", "Ti", "P", "P", "P", "P", "P", "P", "P", "P", "In", "In", "In", "In", "In", "In", "P", "P", "P", "P", "P", "P", "Al", "Al", "Al", "Al", "Al", "Al", "P", "P", "P", "P", "P", "P", "In", "In", "In", "In", "In", "In", "P", "P", "P", "P", "P", "P", "Al", "Al", "Al", "Al", "Al", "Al", "P", "P", "P", "P", "P", "P", "In", "In", "In", "In", "In", "In", "P", "P", "P", "P", "P", "P", "Al", "Al", "Al", "Al", "Al", "Al", "P", "P", "P", "P", "P", "P", "In", "In", "In", "In", "In", "In", "P", "P", "P", "P", "P", "P", "Al", "Al", "Al", "Al", "Al", "Ti", "Al", "P", "P", "P", "P", "P", "P", "Ti", "Ti", "Ti", "Ti", "Ti", "Ti", "Ti", "Ti", "Ti", "Ti", "Ti", "Ti", "C", "C", "C", "C", "C", "C", "C", "C", "C", "C", "C", "C", "Ti", "Ti", "Ti", "Ti", "Ti", "Ti", "Ti", "Ti", "Ti", "Ti", "Ti", "Ti", "C", "C", "C", "C", "C", "C", "C", "C", "C", "C", "C", "C", "Ti", "Ti", "Ti", "Ti", "Ti", "Ti", "Ti", "Ti", "Ti", "Ti", "Ti", "Ti", "Si", "Si", "Si", "Si", "Si", "Si", "Si", "Si", "Si", "Si", "Si", "Si", "Ti", "Ti", "Ti", "Ti", "Ti", "Ti", "Ti", "Ti", "Ti", "Ti", "Ti", "Ti", "C", "C", "C", "C", "C", "C", "C", "C", "C", "C", "C", "C"], "cartesian_positions_angstrom": [[-2.341, 5.299, -15.857], [-1.348, 13.32, -15.851], [-4.015, 7.971, -15.836], [0.323, 10.603, -15.833], [-0.678, 2.591, -15.82], [-7.042, 7.961, -15.812], [-5.689, 10.66, -15.798], [-2.667, 10.642, -15.798], [0.663, 5.308, -15.791], [-4.343, 13.326, -15.786], [-1.0, 7.955, -15.786], [2.002, 7.941, -15.771], [-3.811, 4.398, -14.645], [-0.816, 4.418, -14.568], [-5.495, 7.067, -14.555], [-2.775, 12.428, -14.524], [2.212, 4.411, -14.514], [-4.121, 9.795, -14.494], [-7.143, 9.771, -14.486], [-2.464, 7.069, -14.495], [1.902, 9.676, -14.478], [-1.113, 9.737, -14.439], [-4.451, 15.066, -14.406], [0.532, 7.025, -14.398], [-2.269, 3.478, -13.569], [-5.561, 8.827, -13.489], [-3.933, 6.16, -13.493], [-1.185, 11.571, -13.448], [0.694, 3.535, -13.438], [-2.625, 8.816, -13.384], [-4.249, 11.579, -13.37], [-2.853, 14.182, -13.367], [-0.525, 0.783, -13.356], [0.434, 8.751, -13.338], [2.092, 6.14, -13.326], [-1.025, 6.127, -13.322], [-3.102, 4.671, -11.652], [-4.316, 7.843, -11.59], [-1.212, 8.096, -11.485], [-2.527, 12.057, -11.479], [-5.883, 11.949, -11.476], [2.076, 8.0, -11.467], [-0.988, 3.831, -11.445], [-6.685, 8.058, -11.406], [-1.99, 10.062, -9.957], [2.01, 5.952, -9.881], [-2.099, 14.013, -9.852], [-1.873, 1.977, -9.822], [-1.983, 6.208, -9.853], [-6.057, 10.05, -9.778], [0.029, 10.101, -8.381], [-3.97, 9.986, -8.332], [-4.046, 6.057, -8.325], [0.021, 6.015, -8.298], [-4.064, 14.029, -8.253], [0.023, 1.992, -8.164], [0.013, 8.065, -7.043], [-4.001, 4.048, -7.021], [-4.004, 12.003, -7.006], [-4.017, 8.024, -6.988], [0.001, 4.036, -6.952], [-4.014, 16.016, -6.936], [-1.994, 12.031, -5.716], [-6.007, 8.018, -5.681], [2.024, 4.006, -5.694], [1.985, 8.029, -5.695], [-2.016, 4.021, -5.697], [-1.99, 8.026, -5.723], [-2.006, 10.03, -4.14], [-6.018, 6.018, -4.14], [-6.018, 10.03, -4.14], [2.006, 6.018, -4.14], [2.006, 10.03, -4.14], [-2.006, 6.018, -4.14], [0.0, 10.03, -2.588], [-4.012, 6.018, -2.588], [-4.012, 10.03, -2.588], [-4.012, 14.041, -2.588], [0.0, 2.006, -2.588], [0.0, 6.018, -2.588], [0.0, 12.035, -1.294], [-4.012, 8.024, -1.294], [-4.012, 12.035, -1.294], [0.0, 0.0, -1.294], [0.0, 4.012, -1.294], [0.0, 8.024, -1.294], [-2.006, 12.035, 0.0], [-6.018, 8.024, 0.0], [2.006, 4.012, 0.0], [2.006, 8.024, 0.0], [-2.006, 4.012, 0.0], [-2.006, 8.024, 0.0], [-2.006, 10.03, 1.552], [-6.018, 6.018, 1.552], [-6.018, 10.03, 1.552], [2.006, 6.018, 1.552], [2.006, 10.03, 1.552], [-2.006, 6.018, 1.552], [0.0, 10.03, 3.104], [-4.012, 6.018, 3.104], [-4.012, 10.03, 3.104], [-4.012, 14.041, 3.104], [0.0, 2.006, 3.104], [0.0, 6.018, 3.104], [0.0, 12.035, 4.398], [-4.012, 8.024, 4.398], [-4.012, 12.035, 4.398], [0.0, 0.0, 4.398], [0.0, 4.012, 4.398], [0.0, 8.024, 4.398], [-2.002, 11.939, 5.661], [-6.008, 8.046, 5.682], [2.005, 4.079, 5.71], [1.991, 8.017, 5.729], [-2.004, 4.01, 5.754], [-2.006, 8.002, 5.704], [-2.015, 13.981, 7.077], [-6.025, 10.081, 7.191], [-1.952, 9.979, 7.263], [-1.931, 6.044, 7.293], [1.986, 10.004, 7.3], [1.913, 6.053, 7.334], [-4.064, 5.932, 8.623], [-3.956, 13.993, 8.642], [0.043, 2.034, 8.797], [-3.992, 10.055, 8.885], [-0.032, 6.148, 8.98], [-0.04, 9.838, 9.028], [-7.786, 7.958, 9.889], [-4.243, 7.887, 9.908], [-3.978, 4.012, 10.0], [-0.072, 4.059, 10.084], [-4.104, 12.167, 10.133], [-2.033, 9.837, 10.631], [0.14, 7.86, 10.854], [-1.976, 12.168, 11.316], [-2.497, 7.542, 11.36], [1.899, 4.376, 11.361], [-6.0, 7.666, 11.383], [-2.092, 4.085, 11.378], [2.626, 7.764, 11.439], [-4.38, 8.399, 13.176], [-0.125, 11.125, 13.187], [-4.883, 13.786, 13.207], [-2.74, 5.785, 13.214], [-1.808, 13.796, 13.212], [-7.505, 8.378, 13.239], [0.237, 5.706, 13.248], [-1.382, 8.446, 13.274], [-3.075, 11.081, 13.3], [-1.172, 3.05, 13.365], [-6.134, 11.071, 13.37], [1.512, 8.398, 13.374], [-4.325, 6.647, 14.284], [-3.353, 14.651, 14.297], [-1.303, 6.625, 14.336], [-5.99, 9.265, 14.333], [-4.667, 11.987, 14.342], [0.333, 3.95, 14.36], [1.664, 6.6, 14.365], [-2.976, 9.318, 14.364], [-1.648, 11.997, 14.373], [0.008, 9.378, 14.397], [-2.671, 3.966, 14.397], [-1.001, 1.275, 14.401], [-4.208, 4.865, 15.636], [-5.883, 7.531, 15.628], [-2.872, 7.537, 15.642], [-3.218, 12.888, 15.644], [-1.531, 10.218, 15.662], [-4.544, 10.185, 15.655], [-1.208, 4.867, 15.673], [3.133, 7.516, 15.672], [0.117, 7.524, 15.682], [1.797, 4.856, 15.678], [0.463, 2.156, 15.685], [1.451, 10.217, 15.697], [-1.428, 8.427, 16.964], [0.248, 5.747, 16.967], [-6.1, 11.088, 16.959], [-4.431, 8.418, 16.938], [-2.761, 5.755, 16.955], [-1.088, 3.074, 16.977], [-7.438, 8.412, 16.952], [-1.758, 13.775, 16.941], [-0.09, 11.111, 16.977], [1.582, 8.419, 16.976], [-4.765, 13.766, 16.956], [-3.097, 11.102, 16.956], [-1.303, 6.65, 18.072], [0.378, 3.968, 18.074], [-5.976, 9.314, 18.061], [-4.309, 6.651, 18.048], [-2.635, 3.983, 18.083], [-0.962, 1.293, 18.08], [-3.301, 14.668, 18.058], [-1.638, 12.007, 18.07], [0.033, 9.325, 18.085], [1.711, 6.643, 18.077], [-4.642, 11.992, 18.064], [-2.977, 9.324, 18.065], [-2.845, 7.547, 20.105], [-1.124, 4.896, 20.109], [0.549, 2.202, 20.109], [-5.822, 7.553, 20.108], [-4.162, 4.927, 20.105], [1.545, 10.242, 20.106], [3.213, 7.538, 20.108], [-3.17, 12.925, 20.105], [-1.509, 10.244, 20.102], [0.184, 7.531, 20.106], [1.871, 4.876, 20.109], [-4.508, 10.226, 20.106], [-1.305, 6.64, 22.14], [0.377, 3.967, 22.148], [-5.983, 9.32, 22.154], [-4.315, 6.653, 22.156], [-2.636, 3.98, 22.128], [-0.964, 1.292, 22.134], [-3.312, 14.669, 22.15], [-1.647, 12.005, 22.127], [0.031, 9.316, 22.114], [1.703, 6.635, 22.141], [-4.651, 11.992, 22.147], [-2.982, 9.32, 22.135], [-1.429, 8.415, 23.232], [0.248, 5.728, 23.265], [-6.103, 11.094, 23.267], [-4.434, 8.428, 23.265], [-2.758, 5.747, 23.261], [-1.086, 3.078, 23.244], [-7.447, 8.422, 23.258], [-1.767, 13.775, 23.259], [-0.092, 11.106, 23.217], [1.579, 8.411, 23.229], [-4.778, 13.76, 23.266], [-3.106, 11.101, 23.242]]}, "structure_relaxed_in_r2scan": {"lattice_angstrom": [[4.012, 8.024, 0.0], [-8.024, 8.024, 0.0], [-0.19, -3.11, 40.313]], "species": ["Ti", "Ti", "Ti", "Ti", "Ti", "Ti", "Ti", "Ti", "Ti", "Ti", "Ti", "Ti", "C", "C", "C", "C", "C", "C", "C", "C", "C", "C", "C", "C", "Ti", "Ti", "Ti", "Ti", "Ti", "Ti", "Ti", "Ti", "Ti", "Ti", "Ti", "Ti", "P", "P", "P", "P", "P", "P", "P", "P", "In", "In", "In", "In", "In", "In", "P", "P", "P", "P", "P", "P", "Al", "Al", "Al", "Al", "Al", "Al", "P", "P", "P", "P", "P", "P", "In", "In", "In", "In", "In", "In", "P", "P", "P", "P", "P", "P", "Al", "Al", "Al", "Al", "Al", "Al", "P", "P", "P", "P", "P", "P", "In", "In", "In", "In", "In", "In", "P", "P", "P", "P", "P", "P", "Al", "Al", "Al", "Al", "Al", "Al", "P", "P", "P", "P", "P", "P", "In", "In", "In", "In", "In", "In", "P", "P", "P", "P", "P", "P", "Al", "Al", "Al", "Al", "Al", "Ti", "Al", "P", "P", "P", "P", "P", "P", "Ti", "Ti", "Ti", "Ti", "Ti", "Ti", "Ti", "Ti", "Ti", "Ti", "Ti", "Ti", "C", "C", "C", "C", "C", "C", "C", "C", "C", "C", "C", "C", "Ti", "Ti", "Ti", "Ti", "Ti", "Ti", "Ti", "Ti", "Ti", "Ti", "Ti", "Ti", "C", "C", "C", "C", "C", "C", "C", "C", "C", "C", "C", "C", "Ti", "Ti", "Ti", "Ti", "Ti", "Ti", "Ti", "Ti", "Ti", "Ti", "Ti", "Ti", "Si", "Si", "Si", "Si", "Si", "Si", "Si", "Si", "Si", "Si", "Si", "Si", "Ti", "Ti", "Ti", "Ti", "Ti", "Ti", "Ti", "Ti", "Ti", "Ti", "Ti", "Ti", "C", "C", "C", "C", "C", "C", "C", "C", "C", "C", "C", "C"], "cartesian_positions_angstrom": [[-2.348, 5.297, -15.83], [-1.349, 13.318, -15.816], [-4.021, 7.979, -15.822], [0.32, 10.609, -15.805], [-0.68, 2.596, -15.797], [-7.037, 7.96, -15.787], [-5.697, 10.655, -15.782], [-2.681, 10.646, -15.775], [0.65, 5.297, -15.777], [-4.357, 13.32, -15.762], [-1.012, 7.959, -15.762], [1.991, 7.947, -15.749], [-3.802, 4.39, -14.62], [-0.828, 4.412, -14.545], [-5.49, 7.081, -14.532], [-2.779, 12.434, -14.51], [2.206, 4.405, -14.504], [-4.128, 9.791, -14.47], [-7.147, 9.767, -14.455], [-2.464, 7.072, -14.477], [1.896, 9.699, -14.458], [-1.13, 9.754, -14.432], [-4.455, 15.074, -14.404], [0.537, 7.038, -14.395], [-2.276, 3.491, -13.532], [-5.571, 8.828, -13.469], [-3.929, 6.168, -13.484], [-1.19, 11.578, -13.434], [0.704, 3.544, -13.418], [-2.609, 8.832, -13.38], [-4.248, 11.572, -13.37], [-2.856, 14.176, -13.364], [-0.553, 0.79, -13.341], [0.419, 8.772, -13.335], [2.089, 6.124, -13.343], [-0.994, 6.124, -13.316], [-3.157, 4.683, -11.652], [-4.305, 7.883, -11.587], [-1.219, 8.055, -11.476], [-2.569, 12.006, -11.459], [-5.896, 11.948, -11.457], [2.027, 8.01, -11.459], [-0.962, 3.857, -11.427], [-6.746, 8.068, -11.418], [-1.989, 10.026, -9.959], [2.02, 5.965, -9.888], [-2.074, 14.012, -9.918], [-1.862, 1.979, -9.846], [-1.962, 6.148, -9.86], [-6.038, 10.023, -9.79], [0.045, 10.096, -8.387], [-3.97, 9.979, -8.315], [-4.042, 6.054, -8.336], [0.028, 6.018, -8.288], [-4.031, 14.034, -8.27], [0.032, 1.99, -8.172], [0.017, 8.065, -7.045], [-3.998, 4.048, -7.031], [-3.999, 12.009, -7.015], [-4.021, 8.009, -6.988], [0.006, 4.033, -6.956], [-4.009, 16.012, -6.946], [-1.991, 12.031, -5.71], [-6.01, 8.018, -5.671], [2.028, 4.008, -5.688], [1.989, 8.03, -5.689], [-2.014, 4.021, -5.691], [-1.989, 8.027, -5.716], [-2.006, 10.03, -4.14], [-6.018, 6.018, -4.14], [-6.018, 10.03, -4.14], [2.006, 6.018, -4.14], [2.006, 10.03, -4.14], [-2.006, 6.018, -4.14], [0.0, 10.03, -2.588], [-4.012, 6.018, -2.588], [-4.012, 10.03, -2.588], [-4.012, 14.041, -2.588], [0.0, 2.006, -2.588], [0.0, 6.018, -2.588], [0.0, 12.035, -1.294], [-4.012, 8.024, -1.294], [-4.012, 12.035, -1.294], [0.0, 0.0, -1.294], [0.0, 4.012, -1.294], [0.0, 8.024, -1.294], [-2.006, 12.035, 0.0], [-6.018, 8.024, 0.0], [2.006, 4.012, 0.0], [2.006, 8.024, 0.0], [-2.006, 4.012, 0.0], [-2.006, 8.024, 0.0], [-2.006, 10.03, 1.552], [-6.018, 6.018, 1.552], [-6.018, 10.03, 1.552], [2.006, 6.018, 1.552], [2.006, 10.03, 1.552], [-2.006, 6.018, 1.552], [0.0, 10.03, 3.104], [-4.012, 6.018, 3.104], [-4.012, 10.03, 3.104], [-4.012, 14.041, 3.104], [0.0, 2.006, 3.104], [0.0, 6.018, 3.104], [0.0, 12.035, 4.398], [-4.012, 8.024, 4.398], [-4.012, 12.035, 4.398], [0.0, 0.0, 4.398], [0.0, 4.012, 4.398], [0.0, 8.024, 4.398], [-2.002, 11.955, 5.646], [-6.012, 8.042, 5.682], [2.006, 4.077, 5.706], [1.994, 8.012, 5.723], [-2.007, 4.011, 5.745], [-2.008, 8.008, 5.686], [-2.019, 13.977, 7.106], [-6.02, 10.078, 7.208], [-1.965, 9.99, 7.256], [-1.931, 6.052, 7.297], [1.978, 10.002, 7.306], [1.93, 6.048, 7.361], [-4.061, 5.951, 8.645], [-3.948, 13.96, 8.694], [0.039, 2.039, 8.797], [-3.996, 10.063, 8.862], [-0.034, 6.139, 8.992], [-0.057, 9.864, 8.972], [-7.758, 7.964, 9.888], [-4.219, 7.924, 9.931], [-3.986, 4.004, 10.003], [-0.071, 4.042, 10.125], [-4.094, 12.11, 10.232], [-2.017, 9.879, 10.754], [0.134, 7.872, 10.852], [-1.934, 12.219, 11.349], [-2.508, 7.507, 11.404], [1.878, 4.463, 11.364], [-5.986, 7.74, 11.399], [-2.1, 4.046, 11.385], [2.651, 7.782, 11.438], [-4.371, 8.413, 13.198], [-0.136, 11.138, 13.199], [-4.862, 13.777, 13.232], [-2.736, 5.762, 13.239], [-1.793, 13.79, 13.237], [-7.503, 8.397, 13.252], [0.241, 5.703, 13.248], [-1.374, 8.441, 13.275], [-3.07, 11.084, 13.294], [-1.14, 3.032, 13.347], [-6.103, 11.045, 13.298], [1.508, 8.398, 13.348], [-4.313, 6.664, 14.297], [-3.346, 14.669, 14.298], [-1.298, 6.628, 14.346], [-5.986, 9.27, 14.342], [-4.667, 11.979, 14.327], [0.354, 3.948, 14.332], [1.671, 6.613, 14.361], [-2.959, 9.324, 14.364], [-1.648, 12.002, 14.381], [0.017, 9.381, 14.379], [-2.661, 3.957, 14.383], [-1.011, 1.275, 14.401], [-4.208, 4.873, 15.631], [-5.88, 7.527, 15.624], [-2.862, 7.54, 15.64], [-3.213, 12.888, 15.64], [-1.531, 10.218, 15.659], [-4.54, 10.186, 15.641], [-1.215, 4.857, 15.663], [3.127, 7.522, 15.671], [0.126, 7.52, 15.689], [1.802, 4.845, 15.656], [0.469, 2.158, 15.664], [1.455, 10.213, 15.682], [-1.424, 8.427, 16.939], [0.245, 5.744, 16.939], [-6.101, 11.086, 16.929], [-4.432, 8.42, 16.917], [-2.763, 5.754, 16.93], [-1.086, 3.07, 16.95], [-7.443, 8.416, 16.932], [-1.76, 13.776, 16.918], [-0.088, 11.109, 16.947], [1.58, 8.419, 16.958], [-4.77, 13.764, 16.927], [-3.099, 11.1, 16.933], [-1.305, 6.647, 18.047], [0.369, 3.971, 18.045], [-5.982, 9.314, 18.034], [-4.312, 6.651, 18.024], [-2.642, 3.984, 18.054], [-0.969, 1.294, 18.055], [-3.308, 14.666, 18.031], [-1.639, 12.008, 18.042], [0.03, 9.326, 18.059], [1.707, 6.635, 18.059], [-4.646, 11.993, 18.033], [-2.978, 9.324, 18.038], [-2.828, 7.552, 20.09], [-1.146, 4.873, 20.092], [0.538, 2.219, 20.093], [-5.83, 7.54, 20.09], [-4.154, 4.902, 20.086], [1.536, 10.25, 20.096], [3.209, 7.524, 20.095], [-3.181, 12.903, 20.089], [-1.498, 10.24, 20.089], [0.174, 7.537, 20.096], [1.863, 4.839, 20.093], [-4.507, 10.233, 20.092], [-1.304, 6.641, 22.142], [0.374, 3.973, 22.149], [-5.984, 9.328, 22.147], [-4.313, 6.659, 22.148], [-2.632, 3.986, 22.131], [-0.963, 1.3, 22.129], [-3.312, 14.67, 22.148], [-1.644, 12.01, 22.126], [0.03, 9.327, 22.117], [1.706, 6.631, 22.137], [-4.655, 11.999, 22.154], [-2.984, 9.33, 22.135], [-1.425, 8.419, 23.226], [0.25, 5.738, 23.263], [-6.103, 11.094, 23.265], [-4.431, 8.426, 23.259], [-2.756, 5.755, 23.257], [-1.084, 3.079, 23.244], [-7.445, 8.421, 23.251], [-1.762, 13.778, 23.252], [-0.089, 11.107, 23.218], [1.585, 8.409, 23.219], [-4.773, 13.765, 23.268], [-3.102, 11.102, 23.241]]}}, {"contact_face": "(0001)", "contact_strains_percent": [6.8, 2.8], "area_angstrom2": 80.5, "formula": "C36Al20In20P46Si9Ti54", "electron_barrier_eV": 0.83, "hole_barrier_eV": 1.4, "interface_energy_J_per_m2": -0.92, "rough_electron_barriers_at_the_semiconductors_upper_and_lower_faces_from_the_field_in_its_middle_eV": [0.97, 0.7], "k_mesh": [6, 2, 1], "largest_force_eV_per_angstrom": 0.076, "relaxation_settled": true, "thickest_mixed_layer_angstrom": 0.0, "contact_atoms": 99, "contact_atoms_over_3.6_angstrom_from_the_semiconductors": 63, "structure_from_the_learned_potential": {"lattice_angstrom": [[4.012, 4.012, 0.0], [-12.035, 8.024, 0.0], [0.362, -0.477, 39.779]], "species": ["Ti", "Ti", "Ti", "Ti", "Ti", "Ti", "Ti", "Ti", "Ti", "C", "C", "C", "C", "C", "C", "C", "C", "C", "Ti", "Ti", "Ti", "Ti", "Ti", "Ti", "Ti", "Ti", "Ti", "P", "P", "P", "P", "P", "In", "In", "In", "In", "In", "P", "P", "P", "P", "P", "Al", "Al", "Al", "Al", "Al", "P", "P", "P", "P", "P", "In", "In", "In", "In", "In", "P", "P", "P", "P", "P", "Al", "Al", "Al", "Al", "Al", "P", "P", "P", "P", "P", "In", "In", "In", "In", "In", "P", "P", "P", "P", "P", "Al", "Al", "Al", "Al", "Al", "P", "P", "P", "P", "P", "In", "In", "In", "In", "In", "P", "P", "P", "P", "P", "Al", "Al", "Al", "Al", "Al", "P", "P", "P", "P", "P", "P", "Ti", "Ti", "Ti", "Ti", "Ti", "Ti", "Ti", "Ti", "Ti", "C", "C", "C", "C", "C", "C", "C", "C", "C", "Ti", "Ti", "Ti", "Ti", "Ti", "Ti", "Ti", "Ti", "Ti", "C", "C", "C", "C", "C", "C", "C", "C", "C", "Ti", "Ti", "Ti", "Ti", "Ti", "Ti", "Ti", "Ti", "Ti", "Si", "Si", "Si", "Si", "Si", "Si", "Si", "Si", "Si", "Ti", "Ti", "Ti", "Ti", "Ti", "Ti", "Ti", "Ti", "Ti", "C", "C", "C", "C", "C", "C", "C", "C", "C"], "cartesian_positions_angstrom": [[-6.586, 5.06, -15.576], [-8.791, 7.266, -15.565], [-1.22, 3.704, -15.563], [-5.67, 8.185, -15.566], [-3.443, 5.958, -15.567], [-0.312, 6.822, -15.562], [-7.894, 10.408, -15.555], [1.0, 1.506, -15.553], [1.901, 4.603, -15.547], [-10.562, 7.719, -14.364], [-2.117, 7.284, -14.354], [-2.989, 4.15, -14.299], [-7.45, 8.632, -14.27], [2.337, 2.83, -14.265], [-5.219, 6.391, -14.269], [0.11, 5.077, -14.232], [-0.757, 1.926, -14.216], [-4.334, 9.529, -14.211], [-4.823, 4.556, -13.363], [-9.286, 9.029, -13.346], [-1.711, 5.486, -13.294], [-6.945, 6.905, -13.289], [3.716, 4.13, -13.24], [-6.116, 9.966, -13.229], [-3.89, 7.771, -13.23], [-2.479, 2.402, -13.222], [0.543, 3.372, -13.199], [-5.752, 8.053, -11.422], [-10.382, 7.988, -11.416], [-1.48, 3.891, -11.4], [2.066, 4.133, -11.388], [-2.129, 8.027, -11.389], [1.966, 2.026, -9.894], [-1.972, 5.971, -9.889], [-6.017, 6.028, -9.843], [-6.036, 10.037, -9.816], [-1.989, 2.013, -9.735], [-3.986, 5.997, -8.33], [-8.062, 10.009, -8.317], [-8.026, 6.054, -8.3], [-0.019, 6.047, -8.272], [0.036, 2.013, -8.245], [-4.001, 8.027, -7.026], [-8.016, 12.02, -6.996], [-8.027, 8.034, -6.981], [-4.017, 4.032, -6.978], [0.012, 4.03, -6.975], [-10.03, 8.015, -5.694], [-2.013, 8.028, -5.703], [-6.003, 8.023, -5.716], [2.02, 4.014, -5.696], [-2.003, 4.014, -5.698], [-6.018, 10.03, -4.14], [-2.006, 6.018, -4.14], [-6.018, 6.018, -4.14], [2.006, 2.006, -4.14], [-2.006, 2.006, -4.14], [-8.024, 6.018, -2.588], [0.0, 6.018, -2.588], [-4.012, 6.018, -2.588], [-8.024, 10.03, -2.588], [0.0, 2.006, -2.588], [-8.024, 8.024, -1.294], [-4.012, 4.012, -1.294], [-4.012, 8.024, -1.294], [0.0, 0.0, -1.294], [0.0, 4.012, -1.294], [-10.03, 8.024, 0.0], [-2.006, 8.024, 0.0], [-6.018, 8.024, 0.0], [2.006, 4.012, 0.0], [-2.006, 4.012, 0.0], [-6.018, 10.03, 1.552], [-2.006, 6.018, 1.552], [-6.018, 6.018, 1.552], [2.006, 2.006, 1.552], [-2.006, 2.006, 1.552], [-8.024, 6.018, 3.104], [0.0, 6.018, 3.104], [-4.012, 6.018, 3.104], [-8.024, 10.03, 3.104], [0.0, 2.006, 3.104], [-8.024, 8.024, 4.398], [-4.012, 4.012, 4.398], [-4.012, 8.024, 4.398], [0.0, 0.0, 4.398], [0.0, 4.012, 4.398], [-10.029, 7.978, 5.666], [-2.001, 7.984, 5.701], [-6.03, 8.049, 5.659], [2.008, 4.055, 5.723], [-1.995, 3.996, 5.73], [-9.984, 9.999, 7.158], [-6.075, 6.035, 7.161], [-6.056, 10.012, 7.258], [-1.969, 5.992, 7.307], [-1.995, 2.034, 7.356], [-4.091, 6.067, 8.698], [0.134, 1.93, 8.778], [-8.048, 6.007, 8.755], [-8.061, 9.943, 8.809], [0.003, 6.048, 8.975], [-4.102, 8.033, 10.062], [-11.909, 7.93, 10.077], [0.358, 3.914, 10.091], [-4.333, 4.169, 10.11], [-8.035, 7.939, 10.136], [-6.018, 7.964, 11.431], [-10.026, 7.618, 11.483], [-6.241, 4.489, 11.497], [2.257, 4.069, 11.524], [-2.763, 5.098, 11.573], [-1.317, 3.389, 11.598], [-3.427, 7.222, 13.295], [-6.594, 6.347, 13.3], [-7.979, 11.726, 13.34], [0.918, 2.924, 13.35], [-5.792, 9.527, 13.342], [-4.423, 4.171, 13.361], [-2.116, 1.898, 13.387], [-8.908, 8.573, 13.446], [-1.361, 4.954, 13.539], [-3.988, 9.034, 14.309], [-4.866, 5.919, 14.346], [-0.379, 1.455, 14.368], [-9.325, 10.387, 14.368], [-7.089, 8.154, 14.389], [-1.75, 6.817, 14.422], [0.505, 4.586, 14.439], [-2.661, 3.655, 14.485], [-10.217, 7.28, 14.471], [-5.308, 7.705, 15.637], [-6.232, 4.572, 15.665], [-10.67, 9.054, 15.674], [0.045, 6.371, 15.684], [-7.536, 9.943, 15.667], [-8.418, 6.802, 15.662], [2.274, 4.12, 15.693], [-3.119, 5.471, 15.708], [-0.848, 3.214, 15.73], [-6.655, 6.358, 16.914], [-3.544, 7.256, 16.923], [-8.876, 8.589, 16.929], [-5.756, 9.475, 16.918], [0.931, 2.791, 16.952], [-7.988, 11.708, 16.941], [-1.312, 5.014, 16.953], [-2.19, 1.893, 16.957], [-4.44, 4.133, 16.941], [-3.987, 9.035, 17.987], [-4.886, 5.915, 17.989], [-10.21, 7.248, 17.98], [-7.1, 8.142, 17.978], [-0.409, 1.444, 18.014], [-9.319, 10.359, 18.001], [-2.647, 3.685, 18.009], [0.474, 4.576, 18.008], [-1.758, 6.8, 17.994], [-8.425, 6.834, 19.944], [-5.31, 7.718, 19.943], [-10.626, 9.031, 19.953], [-7.501, 9.94, 19.948], [-0.842, 3.253, 19.957], [2.281, 4.134, 19.957], [-3.078, 5.493, 19.95], [0.042, 6.379, 19.953], [-6.193, 4.592, 19.945], [-3.982, 9.035, 21.894], [-4.874, 5.911, 21.9], [-10.218, 7.253, 21.912], [-7.104, 8.142, 21.907], [-0.41, 1.448, 21.903], [-9.322, 10.364, 21.905], [-2.645, 3.683, 21.902], [0.478, 4.571, 21.905], [-1.747, 6.805, 21.902], [-6.651, 6.359, 22.964], [-3.538, 7.254, 22.959], [-8.88, 8.588, 22.965], [-5.758, 9.474, 22.962], [0.927, 2.793, 22.972], [-7.996, 11.708, 22.97], [-1.301, 5.012, 22.96], [-2.188, 1.893, 22.968], [-4.427, 4.129, 22.957]]}, "structure_relaxed_in_r2scan": {"lattice_angstrom": [[4.012, 4.012, 0.0], [-12.035, 8.024, 0.0], [0.376, -0.501, 39.868]], "species": ["Ti", "Ti", "Ti", "Ti", "Ti", "Ti", "Ti", "Ti", "Ti", "C", "C", "C", "C", "C", "C", "C", "C", "C", "Ti", "Ti", "Ti", "Ti", "Ti", "Ti", "Ti", "Ti", "Ti", "P", "P", "P", "P", "P", "In", "In", "In", "In", "In", "P", "P", "P", "P", "P", "Al", "Al", "Al", "Al", "Al", "P", "P", "P", "P", "P", "In", "In", "In", "In", "In", "P", "P", "P", "P", "P", "Al", "Al", "Al", "Al", "Al", "P", "P", "P", "P", "P", "In", "In", "In", "In", "In", "P", "P", "P", "P", "P", "Al", "Al", "Al", "Al", "Al", "P", "P", "P", "P", "P", "In", "In", "In", "In", "In", "P", "P", "P", "P", "P", "Al", "Al", "Al", "Al", "Al", "P", "P", "P", "P", "P", "P", "Ti", "Ti", "Ti", "Ti", "Ti", "Ti", "Ti", "Ti", "Ti", "C", "C", "C", "C", "C", "C", "C", "C", "C", "Ti", "Ti", "Ti", "Ti", "Ti", "Ti", "Ti", "Ti", "Ti", "C", "C", "C", "C", "C", "C", "C", "C", "C", "Ti", "Ti", "Ti", "Ti", "Ti", "Ti", "Ti", "Ti", "Ti", "Si", "Si", "Si", "Si", "Si", "Si", "Si", "Si", "Si", "Ti", "Ti", "Ti", "Ti", "Ti", "Ti", "Ti", "Ti", "Ti", "C", "C", "C", "C", "C", "C", "C", "C", "C"], "cartesian_positions_angstrom": [[-6.594, 5.086, -15.57], [-8.807, 7.3, -15.572], [-1.225, 3.746, -15.559], [-5.683, 8.206, -15.564], [-3.447, 5.982, -15.563], [-0.33, 6.854, -15.564], [-7.906, 10.44, -15.56], [0.987, 1.526, -15.553], [1.893, 4.636, -15.547], [-10.564, 7.756, -14.37], [-2.116, 7.328, -14.35], [-2.991, 4.189, -14.305], [-7.469, 8.65, -14.277], [2.328, 2.859, -14.276], [-5.251, 6.413, -14.262], [0.093, 5.098, -14.224], [-0.784, 1.951, -14.211], [-4.361, 9.545, -14.21], [-4.818, 4.584, -13.35], [-9.29, 9.058, -13.344], [-1.726, 5.538, -13.281], [-6.98, 6.929, -13.283], [3.698, 4.133, -13.254], [-6.15, 9.995, -13.243], [-3.913, 7.772, -13.243], [-2.509, 2.439, -13.239], [0.536, 3.385, -13.22], [-5.772, 8.051, -11.429], [-10.344, 7.954, -11.428], [-1.52, 3.89, -11.414], [2.061, 4.115, -11.388], [-2.12, 7.988, -11.402], [1.986, 2.009, -9.904], [-1.98, 5.942, -9.89], [-6.005, 6.006, -9.858], [-6.03, 10.022, -9.807], [-1.995, 2.007, -9.746], [-3.988, 5.991, -8.32], [-8.055, 10.005, -8.303], [-8.012, 6.038, -8.296], [-0.02, 6.032, -8.27], [0.038, 2.002, -8.258], [-3.998, 8.018, -7.022], [-8.012, 12.019, -6.994], [-8.023, 8.023, -6.979], [-4.018, 4.02, -6.979], [0.012, 4.014, -6.978], [-10.026, 8.015, -5.689], [-2.012, 8.026, -5.695], [-6.002, 8.022, -5.708], [2.02, 4.013, -5.693], [-2.004, 4.012, -5.694], [-6.018, 10.03, -4.14], [-2.006, 6.018, -4.14], [-6.018, 6.018, -4.14], [2.006, 2.006, -4.14], [-2.006, 2.006, -4.14], [-8.024, 6.018, -2.588], [0.0, 6.018, -2.588], [-4.012, 6.018, -2.588], [-8.024, 10.03, -2.588], [0.0, 2.006, -2.588], [-8.024, 8.024, -1.294], [-4.012, 4.012, -1.294], [-4.012, 8.024, -1.294], [0.0, 0.0, -1.294], [0.0, 4.012, -1.294], [-10.03, 8.024, 0.0], [-2.006, 8.024, 0.0], [-6.018, 8.024, 0.0], [2.006, 4.012, 0.0], [-2.006, 4.012, 0.0], [-6.018, 10.03, 1.552], [-2.006, 6.018, 1.552], [-6.018, 6.018, 1.552], [2.006, 2.006, 1.552], [-2.006, 2.006, 1.552], [-8.024, 6.018, 3.104], [0.0, 6.018, 3.104], [-4.012, 6.018, 3.104], [-8.024, 10.03, 3.104], [0.0, 2.006, 3.104], [-8.024, 8.024, 4.398], [-4.012, 4.012, 4.398], [-4.012, 8.024, 4.398], [0.0, 0.0, 4.398], [0.0, 4.012, 4.398], [-10.027, 7.988, 5.663], [-2.005, 7.989, 5.696], [-6.03, 8.052, 5.656], [2.006, 4.05, 5.72], [-1.998, 4.004, 5.717], [-9.981, 9.998, 7.172], [-6.079, 6.038, 7.162], [-6.046, 10.02, 7.252], [-1.977, 5.995, 7.295], [-1.999, 2.038, 7.338], [-4.093, 6.061, 8.687], [0.117, 1.943, 8.768], [-8.047, 6.016, 8.758], [-8.043, 9.956, 8.808], [-0.003, 6.055, 8.957], [-4.099, 8.028, 10.053], [-11.919, 7.946, 10.077], [0.339, 3.93, 10.082], [-4.332, 4.166, 10.106], [-8.025, 7.952, 10.145], [-6.0, 7.962, 11.438], [-10.033, 7.672, 11.47], [-6.256, 4.492, 11.489], [2.243, 4.03, 11.506], [-2.812, 5.108, 11.596], [-1.323, 3.377, 11.584], [-3.434, 7.248, 13.292], [-6.595, 6.35, 13.305], [-7.968, 11.704, 13.334], [0.931, 2.898, 13.338], [-5.807, 9.519, 13.346], [-4.424, 4.181, 13.365], [-2.108, 1.884, 13.366], [-8.9, 8.574, 13.427], [-1.358, 4.956, 13.515], [-3.993, 9.038, 14.31], [-4.864, 5.92, 14.344], [-0.388, 1.449, 14.354], [-9.324, 10.384, 14.365], [-7.081, 8.156, 14.38], [-1.751, 6.817, 14.4], [0.504, 4.575, 14.403], [-2.651, 3.67, 14.47], [-10.208, 7.292, 14.458], [-5.303, 7.7, 15.631], [-6.225, 4.581, 15.651], [-10.67, 9.05, 15.662], [0.048, 6.369, 15.66], [-7.538, 9.952, 15.655], [-8.412, 6.8, 15.644], [2.276, 4.125, 15.673], [-3.1, 5.478, 15.692], [-0.855, 3.225, 15.702], [-6.656, 6.361, 16.89], [-3.541, 7.258, 16.911], [-8.875, 8.593, 16.93], [-5.76, 9.482, 16.917], [0.931, 2.792, 16.929], [-7.987, 11.706, 16.919], [-1.31, 5.016, 16.932], [-2.196, 1.896, 16.936], [-4.432, 4.136, 16.932], [-3.986, 9.03, 17.965], [-4.867, 5.917, 17.967], [-10.203, 7.247, 17.972], [-7.1, 8.154, 17.957], [-0.416, 1.469, 17.984], [-9.333, 10.365, 17.979], [-2.653, 3.677, 17.989], [0.493, 4.571, 17.978], [-1.759, 6.827, 17.969], [-8.219, 6.766, 19.978], [-5.487, 7.534, 19.98], [-10.81, 8.908, 19.989], [-7.582, 10.107, 19.984], [-0.889, 3.404, 19.988], [2.472, 4.081, 19.991], [-2.86, 5.428, 19.987], [-0.155, 6.189, 19.987], [-6.254, 4.787, 19.98], [-3.985, 9.029, 21.988], [-4.857, 5.911, 21.999], [-10.21, 7.247, 21.995], [-7.102, 8.157, 21.998], [-0.416, 1.474, 22.005], [-9.332, 10.368, 22.003], [-2.642, 3.677, 22.0], [0.497, 4.569, 22.004], [-1.754, 6.817, 22.002], [-6.655, 6.356, 23.058], [-3.539, 7.254, 23.045], [-8.881, 8.593, 23.036], [-5.759, 9.477, 23.042], [0.926, 2.794, 23.064], [-7.994, 11.71, 23.06], [-1.299, 5.016, 23.057], [-2.194, 1.899, 23.056], [-4.421, 4.133, 23.034]]}}], "notes_on_the_results": {"notes": ["in cells 1 and 2 the two interfaces together are rich in the semiconductor's anions, as the search could choose among a face's endings and add atoms; a real contact with fewer to draw on could have another barrier", "a negative interface energy may mean that the two crystals gain by reacting, or may come from where a free chemical potential was put in its range. The barrier is that of the arrangements found, and another search could give a different one", "the search could add or remove atoms at the chemical potentials given, as if from a reservoir, and the interface energy includes what that gained; had the two crystals been their only source, with pure elements left over or the alloy's proportions shifted, the same cells would give 1.26 J/m², or less if those elements reacted in turn", "along (001) this ordered alloy is a stack of pure planes, and the search tried only three of each face's four endings, so which parent compound's layer meets the contact, and a surplus of up to a plane, may come from that limit or from only a slight preference"]}, "run_times": ["structure search with the learned potential PET-MAD, 3 runs (185 to 378 atoms): 811 to 1,323 s each on 16 vCPUs (Intel Xeon).", "r²SCAN relaxation in our DFT code, 2 runs (185 to 237 atoms): 317 to 342 s each on 16 vCPUs (AMD EPYC).", "r²SCAN single point in our DFT code (237 atoms): 610 s on 60 vCPUs (AMD EPYC).", "r²SCAN single point in our DFT code (185 atoms): 199 s on 16 vCPUs (AMD EPYC)."]}